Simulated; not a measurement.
{"step": "Ni(CH3CH(CH2)CH3)Cl* → Ni(CH3C(CH2)CH3)Cl* + H*", "abbreviations": {"CH3CH(CH2)CH3": "isobutyl, C4H9"}, "face": "NiAl(100)", "about": "Part of a network of reactions for the thermal atomic layer deposition of NiAl on itself. The slab was cut from the crystal at rev-vdW-DF2's lattice (a = 2.881 Å), and is 8.6 Å thick, with its lowest 57% of atoms held and Al outermost. In rev-vdW-DF2 its surface energy is 26% above that of the lowest face that was tried, (110), at chemical potentials midway between those of the film's equilibria with its two neighbouring solids. In rev-vdW-DF2's tests of this slab with Cl, CO and an adatom, a finer k-mesh than the energies' moved an energy of adsorption by up to 0.02 eV (1.4%), a wider cell (where the site was the same) by 0.007 eV (0.4%), and more held layers by 0.03 eV (1.9%), where the percentages are of those energies' mean size.", "method": "Plane-wave PAW DFT in our DFT code. rev-vdW-DF2 made the structures and vibrations, from starts that learned potentials proposed, and r²SCAN+rVV10, optB88-vdW and RPBE are single points on those structures. optB88-vdW is close kin to rev-vdW-DF2, so their agreement shows little, and RPBE has no dispersion, so it binds large fragments too weakly. A star marks what is adsorbed. Each fragment is alone in its cell on a clean face, where a film that grows is crowded and rough. Energies are electronic, with no zero-point energy unless they say so. The slab is Al48Ni36, with its lowest 48 atoms held, in a cell of 1.00 nm² by 27.5 Å, with a dipole correction. Its k-mesh is 2×2 shifted for structures and 3×3 shifted for energies, which are extrapolated from a Gaussian smearing of 0.2 eV. Each energy had a search for lower electronic states. rev-vdW-DF2's also tested for a magnet, and the other methods have spin only where it found one. Wavenumbers are with the slab held still, so by the reduced mass the stretch of a bond to one of its atoms is too low, by up to about half where that atom is much the lighter. Reactants and products are each at their lowest found, and apart, from runs that aren't among those timed here. Atoms count as bonded within 1.22 times the sum of their covalent radii plus 0.1 Å, and hollows of different stacking aren't told apart.", "search": "The learned potential PET-MAD began 18 scans and 40 guesses with the bonds half made, and refined the lowest, which it also tried at 24 other places. Another learned potential climbed from 32 copies of the lowest tops. DFT tried 1 of the lowest paths, and a lower one may exist. Moves between sites and conformers are taken to be faster than the step. One calculator jumped between all these structures, which is the likely cause of any warning on its trajectory's energy.", "known_errors": ["Against 15 barriers of small molecules on Ru, Rh, Ir and NiAl, derived from measurements (three are those of functionals that match molecular beams, one of them RPBE), the mean absolute error was 0.41 eV (46% of the mean size) in rev-vdW-DF2, 0.50 (55%) in r²SCAN+rVV10, 0.35 (39%) in optB88-vdW and 0.16 (18%) in RPBE. On average rev-vdW-DF2 put the 7 from the gas 0.56 eV (77%) too low, the 5 splittings on the surface 0.29 eV (31%) too low and the 3 recombinations 0.28 eV (22%) too high. In rev-vdW-DF2, 29 differences between them of over 0.2 eV (0.87 on average) were 58% off, and 86% had the right sign. So rev-vdW-DF2 missed our pass mark (0.2 eV and 25%, with differences under 50% off and 85% right in sign). RPBE met it. Trends between faces are barely tested. No measured case had a halogen, a precursor or a large ligand, or was on Mo or a silicide.", "In all 26 whole reactions that were checked against tabulated enthalpies (of metal halides, carbonyls and RuO₄), all four methods put the way from the gaseous precursor to the film too far uphill, by a mean 1.6 to 1.9 eV a molecule (47% to 57% of the mean size). Their spread doesn't show this error, and how it's shared among the steps is unknown.", "A random 162 steps were searched again on PET-MAD alone, about three times as hard and from another seed. In rev-vdW-DF2 its top was over 0.1 eV lower (about 14% of a typical barrier) in 24, and that much higher in 11. Only 10 of the lower ones were converged saddles that lead to the products, and those were at most 0.5 eV lower.", "As a test of the program alone, VASP made r²SCAN+rVV10 single points on the same structures for 1099 steps of smaller fragments without spin. Its barriers differed from our DFT code's by a mean 0.004 eV (0.6% of their mean size), and by at most 0.03."], "outcome": "The top is a saddle that was converged on DFT's forces, with a negative curvature along its mode. DFT relaxations from its two sides gave the structures before and after it. Those could stop at 0.05 eV/Å, so either may be a shelf and no true minimum.", "top_above_the_reactants_eV": {"rev-vdW-DF2": 0.32, "r²SCAN+rVV10": 0.24, "optB88-vdW": 0.4, "RPBE": 0.38, "range": "0.16 eV, 48% of their mean size (0.16 eV without RPBE)"}, "reaction_energy_eV": {"rev-vdW-DF2": -0.3, "r²SCAN+rVV10": -0.28, "optB88-vdW": -0.35, "RPBE": -0.1, "range": "0.25 eV, 97% of their mean size (0.07 eV without RPBE)", "signs": "agree"}, "rates": {"about": "By transition-state theory, at kT/h over the highest in free energy of the top and the two sides, with no tunnelling, diffusion or count of equivalent paths. Where two fragments meet, a constant is per site, and is to be multiplied by both coverages. The adsorbate's atoms vibrate harmonically on a rigid slab, with imaginary modes and those under 50 cm⁻¹ raised to that, which understates the entropy of what is loosely bound.", "°C": [200, 300, 400], "forward": {"rev-vdW-DF2_zero_point_change_to_the_top_eV": -0.08, "rev-vdW-DF2_prefactor_over_the_top_at_300_°C_per_s": "5.0e+12", "log10_rate_constant_per_s": {"rev-vdW-DF2": [10.1, 10.6, 11.0], "r²SCAN+rVV10": [11.0, 11.4, 11.6], "optB88-vdW": [9.2, 9.9, 10.4], "RPBE": [9.5, 10.1, 10.5], "range": [1.8, 1.5, 1.2], "range_without_RPBE": [1.8, 1.5, 1.2]}}, "backward": {"rev-vdW-DF2_zero_point_change_to_the_top_eV": 0.07, "rev-vdW-DF2_prefactor_over_the_top_at_300_°C_per_s": "1.8e+13", "log10_rate_constant_per_s": {"rev-vdW-DF2": [5.9, 7.2, 8.1], "r²SCAN+rVV10": [6.9, 8.0, 8.8], "optB88-vdW": [4.4, 6.0, 7.1], "RPBE": [7.4, 8.4, 9.2], "range": [3.0, 2.4, 2.1], "range_without_RPBE": [2.5, 2.0, 1.7]}}}, "in_rev-vdW-DF2": {"apart": {"Ni(CH3CH(CH2)CH3)Cl*": "Ni to 4 Al and 1 Ni; C to 1 Al; Cl to 1 Al", "Ni(CH3C(CH2)CH3)Cl*": "Ni to 4 Al and 1 Ni; C to 1 Al (×2); Cl to 1 Al", "H*": "H to 1 Al"}, "along_the_path": {"before": {"eV_against_the_top_on_the_structures_mesh": -0.29, "parting_C5–H6_Å": 1.17, "bonded": "Ni to 4 Al and 1 Ni; C to 1 Al; Cl to 1 Al"}, "top": {"eV_against_the_top_on_the_structures_mesh": 0.0, "parting_C5–H6_Å": 1.63, "bonded": "Ni to 4 Al and 1 Ni; C to 1 Al; Cl to 1 Al"}, "after": {"eV_against_the_top_on_the_structures_mesh": -0.55, "parting_C5–H6_Å": 2.59, "bonded": "Ni to 4 Al and 1 Ni; H to 1 Al; Cl to 1 Al"}}, "at_the_top": {"bonds_to_the_slab_Å": {"Ni1–Al(s)": [2.38, 2.38, 2.42, 2.59], "Ni1–Ni(s)": [2.68], "C2–Al(s)": [2.4], "Cl15–Al(s)": [2.23]}, "own_bonds_Å": {"Ni1–C2": 2.05, "Ni1–C5": 2.05, "C2–C5": 1.48, "Ni1–H6": 1.52, "C5–C7": 1.52, "C5–C11": 1.52, "Ni1–Cl15": 2.6}, "bader_charge_e": -2.18, "bader_charges_e": {"Ni1": -0.93, "C2": -0.41, "C5": -0.05, "C7": 0.03, "C11": 0.04, "Cl15": -0.79}, "work_function_eV": {"clean": 4.22, "with_it": 3.87}, "d_band_centre_of_the_bonded_atoms_when_clean_eV": -1.98, "largest_move_of_a_slab_atom_Å": 0.14, "wavenumbers_cm-1": "775i 51 67 73 99 121 141 168 176 209 231 253 270 316 393 399 423 526 682 746 784 923 947 971 991 1024 1076 1228 1236 1351 1366 1393 1416 1423 1442 1447 1923 2906 2928 2930 2965 2991 2997 3028 3058", "structure_Å": "Ni1 0.00 0.00 1.35; C2 1.61 0.63 2.45; H3 2.20 1.54 2.27; H4 2.21 -0.19 2.87; C5 0.33 0.90 3.16; H6 -1.02 0.47 2.37; C7 -0.02 2.37 3.33; H8 0.20 2.96 2.43; H9 0.58 2.79 4.16; H10 -1.09 2.51 3.58; C11 0.08 0.12 4.44; H12 0.71 0.54 5.24; H13 0.32 -0.95 4.34; H14 -0.97 0.20 4.75; Cl15 0.30 -2.42 2.25; Ni(s) 0.05 -0.19 -1.32; Al(s) 2.02 0.28 0.11; Al(s) -1.98 -0.50 0.06; Al(s) 0.43 -2.19 0.03; Al(s) -0.42 1.86 -0.07"}}, "doubts": ["Some of these results are doubtful; see the notes after them."], "notes_on_the_results": {"doubts": ["Ni(CH3C(CH2)CH3)Cl* is 0.15 eV higher in rev-vdW-DF2 in the lowest pose found with no bond past the usual limit."]}, "run_times": ["a search for a fragment's poses with the learned potential PET-MAD (99 atoms): 729 s on 16 vCPUs (Intel Xeon).", "a search for a step's saddles with the learned potential PET-MAD (99 atoms): 2,268 s on 16 vCPUs (AMD EPYC).", "rev-vdW-DF2 search for a saddle and its ends in our DFT code, with the learned potential PET-MAD choosing the steps (99 atoms): 360 s on 16 vCPUs (AMD EPYC).", "rev-vdW-DF2 relaxation of a slab in our DFT code (84 atoms): 53 s on 16 vCPUs (Intel Xeon).", "rev-vdW-DF2 single point on a slab in our DFT code, with a search for lower electronic states, 3 runs (84 to 99 atoms): 37 to 349 s each on 16 vCPUs (AMD EPYC, Intel Xeon).", "r²SCAN+rVV10 single point on a slab in our DFT code, with a search for lower electronic states, 2 runs (84 to 99 atoms): 130 to 147 s each on 16 vCPUs (AMD EPYC).", "optB88-vdW single point on a slab in our DFT code, with a search for lower electronic states, 2 runs (84 to 99 atoms): 39 to 73 s each on 16 vCPUs (AMD EPYC, Intel Xeon).", "RPBE single point on a slab in our DFT code, with a search for lower electronic states, 2 runs (84 to 99 atoms): 40 to 44 s each on 16 vCPUs (AMD EPYC, Intel Xeon).", "searches for saddles and their ends with a learned potential, and not DFT (99 atoms): 23 s on one shared H100.", "rev-vdW-DF2 force constants of an adsorbate by finite differences in our DFT code, 3 runs (99 atoms): 393 to 567 s each on 16 vCPUs (AMD EPYC, Intel Xeon)."]}